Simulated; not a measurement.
{"property": "adsorption energy", "adsorbate": "GaEt3", "adsorbate_name": "triethylgallium", "adsorbate_formula": "C6H15Ga", "surface": "bare Pt(111)", "series": ["Adsorption of GaEt3 on the close-packed faces of bare metals, changing the metal"], "definition": "The energy of the slab with one adsorbate, less those of the relaxed clean slab and the free adsorbate, so that a negative one means binding. It has no zero-point, thermal or spin–orbit term.", "method": "Plane-wave PAW DFT, with a dipole correction and Gaussian smearing of 0.2 eV, extrapolated to none. r²SCAN+rVV10 relaxed the slabs at a cutoff of 570 eV with a Γ-centred 3×3 mesh. rev-vdW-DF2 and vdW-DF2 each relaxed the lowest structure and its references again, with no search of its own (so a looser form may be lower in it) and with the slab scaled to its own lattice, at 510 eV (570 for vdW-DF2). The free adsorbate is in a box, at Γ with 0.01 eV of smearing, relaxed from a conformer that the learned potential OrbMol chose. The DFT code's cutoffs are the middle of a smooth edge, and its single points have its search for lower electronic states. The slab's runs have no spin.", "slab": "The slab was cut from the bulk crystal, with 4 atomic layers. The lowest 2 are held at the bulk's places. Its cell has 64 Pt, and one adsorbate on one side, which is 0.94 per nm².", "search": "The learned potential PET-MAD with D3 and another learned potential proposed poses from 240 starts and 48 further moves. DFT took a few steps in 18 trials, and went on to relax 3. The search was for the whole molecule, and didn't look for its reactions, whose products may lie much lower. Starts were put in contact, so a barrier may lie between the gas and a structure here.", "known_errors": "Against 16 measured energies of NH₃ and small organic molecules on Cu, Ag, Au and Pt, r²SCAN+rVV10 failed our check. It missed them by 0.22 eV on average (31% of their mean), always binding too strongly, and changes between like cases by 0.22 eV (42%). The other methods' errors in the energies were 11% in rev-vdW-DF2, 34% in vdW-DF2 and 55% in RPBE (4 cases). None of those adsorbates had Ga. Against the RPA on its own structures, on Cu, Ru, Mo and TiN, r²SCAN+rVV10 bound molecules more strongly by 0.42 eV on average (44%, in 38 cases), and atoms and radicals by 0.45 eV (12%, in 17). rev-vdW-DF2 did so by 21% and 13%. In 70 random cases, two searches that were at least as thorough as this one differed by over 0.05 eV in five (by up to 1.2 eV, or about 50%), and in a sixth only one of them found a minimum with the molecule whole. So a lower structure is missed in a few per cent or more. In 25 cases, 1.3 to 2 times the area moved the energy by 0.02 eV on average (1%), and 0.19 at most. On ten metallic faces two more held layers moved CO's and O's energies by 0.06 eV on average (2%), and by 0.13 at most.", "notes": ["The energies here count from the unsheared slab, with the crystal's own stacking."], "adsorption_energy_eV": {"r²SCAN+rVV10": -1.52, "rev-vdW-DF2": -1.18, "vdW-DF2": -0.89}, "agreement": "The 3 functionals agree on the sign. They span 0.63 eV, or 41% of r²SCAN+rVV10's value.", "lower_product_from_another_start": {"about": "So in r²SCAN+rVV10 the whole adsorbate is at best metastable. The barrier to this wasn't calculated and may be high, and other products may lie lower.", "binding": "It is split into C2H5Ga (bonded to the surface's Pt) and 2 × C2H5 (bonded to the surface's Pt). Within the adsorbate 2 Ga–C bonds opened.", "energy_from_the_same_zero_eV": {"r²SCAN+rVV10": -4.52, "rev-vdW-DF2": -3.98, "vdW-DF2": -3.28}}, "log10_of_the_desorption_rate_per_s": {"about": "Only an estimate, which takes the binding energy for the barrier. Its prefactor of 1e16 per second is assumed, and could be off by two or three powers of ten. Each 0.1 eV of error in the energy is about another, and r²SCAN+rVV10 mostly binds too strongly, so the true rate is probably higher, and may lie outside the range. A reaction may come first.", "150 °C": {"r²SCAN+rVV10": -2, "range_over_the_functionals": [-2, 5]}, "300 °C": {"r²SCAN+rVV10": 3, "range_over_the_functionals": [3, 8]}}, "in_r²SCAN+rVV10": {"geometry": {"about": "A bond here is a distance within 0.4 Å of the sum of two covalent radii, or 0.3 Å with H.", "binding": "Its Ga is bonded to 1 Pt of the surface.", "bonds_to_the_surface": {"adsorbate Ga (which had bonds to 3 C) to surface Pt": {"ang": [2.69], "bond_index_ICOBI": [0.31]}}, "height_of_its_lowest_Ga_over_the_outermost_Pt_ang": 2.75, "its_most_changed_bonds_free_and_adsorbed_ang": {"Ga–C": [[1.971, 2.001], [1.971, 2.0], [1.971, 2.0]], "C–H": [[1.096, 1.116], [1.096, 1.115], [1.096, 1.114], [1.092, 1.108]]}, "angles_free_and_adsorbed_deg": {"at its bonded Ga": [[119.9, 120.0, 120.0], [117.2, 117.3, 117.4]]}, "largest_move_in_the_slab_but_for_H_ang": {"Pt": 0.06}, "shortest_distance_to_its_periodic_images_ang": 4.37}, "parts_of_the_energy_eV": {"straining_the_slab": 0.02, "straining_the_adsorbate": 0.26, "between_its_periodic_images_without_the_slab": -0.01, "joining_the_two_in_those_shapes": -1.79}, "rVV10's_term_within_the_whole_eV": -0.86, "bader_charges_e": {"net_on_the_adsorbate's_atoms": 0.08, "at_its_closest_bonds_before_and_after": {"adsorbate Ga (which had bonds to 3 C)": [1.26, 1.23], "surface Pt": [-0.05, -0.19]}}, "dipole_of_the_free_adsorbate_debye": 0.01, "work_function_clean_and_covered_eV": [5.82, 5.23], "d_band_centre_of_the_clean_site_from_the_fermi_level_eV": {"Pt": -2.36}, "structure": {"about": "In Å, from the slab's nearest atom, with z along the outward normal.", "cell_ang": [[11.102, 0.0, 0.0], [-5.551, 9.615, 0.0], [0.0, 0.0, 28.0]], "adsorbate": ["Ga -1.40 2.39 2.74", "C -2.03 -0.46 3.19", "C -0.86 0.50 3.07", "H -1.73 -1.51 3.22", "H -2.63 -0.25 4.08", "H -2.73 -0.36 2.33", "H -0.18 0.18 2.24", "H -0.22 0.46 3.97", "C -3.54 4.38 3.18", "C -3.31 2.88 3.07", "H -3.11 4.92 2.32", "H -4.60 4.65 3.21", "H -3.06 4.80 4.07", "H -3.65 2.36 3.98", "H -3.93 2.45 2.26", "C 1.39 3.26 3.18", "C -0.02 3.81 3.08", "H 1.52 2.62 4.07", "H 1.65 2.62 2.31", "H 2.16 4.04 3.22", "H -0.08 4.56 2.27", "H -0.30 4.36 3.99"], "nearest_atoms_of_the_slab": ["Pt 0.00 0.00 0.00", "Pt -4.17 2.41 0.00", "Pt 0.00 4.81 0.00", "Pt 1.40 2.40 -0.01", "Pt -2.78 4.82 -0.01", "Pt -2.79 0.00 -0.01", "Pt -1.39 2.41 0.05", "Pt -5.56 4.81 -0.02", "Pt -1.39 -2.41 -0.02", "Pt 2.78 4.81 -0.02", "Pt -4.17 -2.40 -0.01", "Pt 4.16 2.41 -0.01", "Pt -4.16 7.22 -0.01", "Pt 2.78 0.00 -0.01", "Pt -5.56 0.00 -0.01", "Pt -1.39 7.22 -0.01"]}}, "as_the_other_functionals_relaxed_it": {"rev-vdW-DF2": {"lattice_longer_by_percent": 0.7, "bond_from_its_Ga_to_Pt_ang": 2.76}, "vdW-DF2": {"lattice_longer_by_percent": 4.9, "binding": "No atom of it is within bonding distance of the surface, and it has no ordinary hydrogen bond.", "distance_from_its_Ga_to_Pt_ang": 3.35}}, "orbital_levels_from_the_vacuum_eV": {"about": "An empty level within 1.2 eV of the vacuum is left out.", "r²SCAN+rVV10": {"free_adsorbate": {"highest_filled": -5.84}}}, "runs_below": "They are those on the slab with its adsorbate, and any that ran out of memory. The references' had like inputs, and are left out with their warnings. The first steps were stopped after six on purpose, which the DFT code can call a failure.", "run_times": ["relaxations with a learned potential, and not DFT (86 atoms): 43 s on one shared H100.", "search for poses with the learned potential PET-MAD-S 1.6.0 and D3 (86 atoms): 1,184 s on 16 vCPUs (AMD EPYC).", "r²SCAN+rVV10 first steps from several poses in the DFT code, 6 runs (86 atoms): 828 to 3,209 s each on 8 vCPUs (AMD EPYC, Intel Xeon).", "r²SCAN+rVV10 relaxation, 3 runs (86 atoms): 142 to 1,560 s each on 8 vCPUs (AMD EPYC).", "r²SCAN+rVV10 single point, 2 runs (86 atoms): 521 to 1,639 s each on 8 vCPUs (AMD EPYC, Intel Xeon).", "rev-vdW-DF2 relaxation, 2 runs (86 atoms): 222 to 674 s each on 8 vCPUs (AMD EPYC, Intel Xeon).", "rev-vdW-DF2 single point, 2 runs (86 atoms): 166 to 215 s each on 8 vCPUs (AMD EPYC, Intel Xeon).", "vdW-DF2 relaxation, 2 runs (86 atoms): 561 to 1,016 s each on 8 vCPUs (AMD EPYC).", "vdW-DF2 single point, 2 runs (86 atoms): 91 to 106 s each on 16 vCPUs (AMD EPYC, Intel Xeon)."]}